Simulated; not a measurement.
{"series": "Guests on O's site in Si2ON2 (Cmc2_1)", "what_changes": "the guest", "about": "These values are gathered from the members' own records, and the series may have further members that aren't given here. A pair of members is compared in the methods that have both. The methods disagree on it if two put it in opposite orders, each by more than any stated margin, and it's otherwise too close to tell if one is within that margin. Signs are counted likewise. A percentage is null where the mean size is within the margin. Agreement between methods doesn't show that they're right.", "quantities": [{"quantity": "the donor level, at which it stops being positive, in eV below the conduction-band bottom", "methods_and_checks": ["Each member is one guest atom in a supercell at one k-point, corrected for the cell's size, and usually by a larger cell in r²SCAN, which in narrow gaps has four. With VASP its structures were searched for in PBEsol and relaxed in r²SCAN, with rVV10 where that is named. The hybrids HSE06 and DD-RSH-CAM, in our DFT code, start mainly from those and from each other's, and r²SCAN's levels are set against HSE06's band edges, so the three aren't independent. Spin–orbit coupling is left out. Where an element has several sites, members may be on different ones. A value that isn't settled is left out, and the members' own records have further doubts. On 104 measured levels r²SCAN was 14% of the gap off on average, which passed our mark. It missed on 3d metals on a site and in Ge. On 105 measured levels HSE06 was 13% of the gap off on average, which passed our mark. It missed on 3d metals on a site, on interstitials and in Ge. On 98 measured levels DD-RSH-CAM was 16% of the gap off on average, which passed our mark. It missed on 3d metals on a site, on interstitials, in Ge, on single acceptors, on interstitial hydrogen and on 3d metals. The tests of the method as it's run here weren't blind: the calculation, and our rules for which values count, were refined after results on those cases had been seen, though nothing was fitted to them. In earlier blind tests against measurement, all three passed our mark on hydrogen and missed it on single donors, and r²SCAN passed it on 3d metals and missed it on single acceptors. A level in the gap is never negative, so the tally of signs says nothing here."], "members": [{"member": "H", "note": "It is (+1/−1) in r²SCAN and HSE06.", "r²SCAN": 2.84, "HSE06": 2.86, "DD-RSH-CAM": 3.27}, {"member": "B", "note": "HSE06 isn't given the part of the larger supercell's change that it has already gained.", "r²SCAN": 4.29, "HSE06": 4.09, "DD-RSH-CAM": 4.63}, {"member": "C", "note": "It was also given starting structures that our other runs suggested, which other members may have lacked.", "r²SCAN": 5.87, "HSE06": 5.86, "DD-RSH-CAM": 6.52}, {"member": "F", "note": "It is (+1/−1) in each method.", "r²SCAN": 2.75, "HSE06": 2.73, "DD-RSH-CAM": 3.04}, {"member": "P", "r²SCAN": 5.47, "HSE06": 5.41, "DD-RSH-CAM": 6.12}, {"member": "S", "note": "It rests on a trapped carrier's orbital in r²SCAN.", "r²SCAN": 5.8, "HSE06": 6.35, "DD-RSH-CAM": 6.96}, {"member": "Cl", "note": "It is (+1/−1) in each method.", "r²SCAN": 2.55, "HSE06": 2.56, "DD-RSH-CAM": 2.89}, {"member": "As", "r²SCAN": 5.19, "HSE06": 5.2, "DD-RSH-CAM": 5.88}, {"member": "Se", "r²SCAN": 5.8, "HSE06": 5.94, "DD-RSH-CAM": 6.53}], "agreement": {"margin": 0.05, "all methods": {"on_each_member's_sign": {"agree": 9, "disagree": 0}, "on_each_pair's_order": {"agree": 33, "disagree": 2, "too_close_to_tell": 1}}, "HSE06 against r²SCAN": {"on_each_member's_sign": {"agree": 9, "disagree": 0}, "on_each_pair's_order": {"agree": 33, "disagree": 2, "too_close_to_tell": 1}, "mean_difference": 0.0489, "mean_absolute_difference_as_percent_of_the_mean_size": 2.5, "mean_absolute_difference_in_changes_between_members_as_percent_of_their_mean_size": 12.5}, "DD-RSH-CAM against r²SCAN": {"on_each_member's_sign": {"agree": 9, "disagree": 0}, "on_each_pair's_order": {"agree": 33, "disagree": 1, "too_close_to_tell": 2}, "mean_difference": 0.587, "mean_absolute_difference_as_percent_of_the_mean_size": 13.0, "mean_absolute_difference_in_changes_between_members_as_percent_of_their_mean_size": 18.9}}}, {"quantity": "the acceptor level, at which it turns negative, in eV above the valence-band top", "methods_and_checks": ["Each member is one guest atom in a supercell at one k-point, corrected for the cell's size, and usually by a larger cell in r²SCAN, which in narrow gaps has four. With VASP its structures were searched for in PBEsol and relaxed in r²SCAN, with rVV10 where that is named. The hybrids HSE06 and DD-RSH-CAM, in our DFT code, start mainly from those and from each other's, and r²SCAN's levels are set against HSE06's band edges, so the three aren't independent. Spin–orbit coupling is left out. Where an element has several sites, members may be on different ones. A value that isn't settled is left out, and the members' own records have further doubts. On 104 measured levels r²SCAN was 14% of the gap off on average, which passed our mark. It missed on 3d metals on a site and in Ge. On 105 measured levels HSE06 was 13% of the gap off on average, which passed our mark. It missed on 3d metals on a site, on interstitials and in Ge. On 98 measured levels DD-RSH-CAM was 16% of the gap off on average, which passed our mark. It missed on 3d metals on a site, on interstitials, in Ge, on single acceptors, on interstitial hydrogen and on 3d metals. The tests of the method as it's run here weren't blind: the calculation, and our rules for which values count, were refined after results on those cases had been seen, though nothing was fitted to them. In earlier blind tests against measurement, all three passed our mark on hydrogen and missed it on single donors, and r²SCAN passed it on 3d metals and missed it on single acceptors. A level in the gap is never negative, so the tally of signs says nothing here."], "members": [{"member": "H", "note": "It is (+1/−1) in r²SCAN and HSE06.", "r²SCAN": 3.77, "HSE06": 3.73, "DD-RSH-CAM": 4.93}, {"member": "B", "note": "HSE06 isn't given the part of the larger supercell's change that it has already gained.", "r²SCAN": 3.69, "HSE06": 3.67, "DD-RSH-CAM": 4.76}, {"member": "C", "note": "It was also given starting structures that our other runs suggested, which other members may have lacked.", "r²SCAN": 3.48, "HSE06": 3.4, "DD-RSH-CAM": 4.6}, {"member": "F", "note": "It is (+1/−1) in each method.", "r²SCAN": 3.86, "HSE06": 3.87, "DD-RSH-CAM": 5.09}, {"member": "P", "r²SCAN": 3.06, "HSE06": 2.95, "DD-RSH-CAM": 4.03}, {"member": "S", "note": "It is (0/−2) in each method.", "r²SCAN": 5.98, "HSE06": 5.93, "DD-RSH-CAM": 7.17}, {"member": "Cl", "note": "It is (+1/−1) in each method.", "r²SCAN": 4.06, "HSE06": 4.03, "DD-RSH-CAM": 5.24}, {"member": "As", "r²SCAN": 3.25, "HSE06": 3.17, "DD-RSH-CAM": 4.23}, {"member": "Se", "note": "None is counted, though there may be one, in r²SCAN. It isn't settled in HSE06 and DD-RSH-CAM."}], "agreement": {"margin": 0.05, "all methods": {"on_each_member's_sign": {"agree": 8, "disagree": 0}, "on_each_pair's_order": {"agree": 28, "disagree": 0}}, "HSE06 against r²SCAN": {"on_each_member's_sign": {"agree": 8, "disagree": 0}, "on_each_pair's_order": {"agree": 28, "disagree": 0}, "mean_difference": -0.05, "mean_absolute_difference_as_percent_of_the_mean_size": 1.3, "mean_absolute_difference_in_changes_between_members_as_percent_of_their_mean_size": 5.1}, "DD-RSH-CAM against r²SCAN": {"on_each_member's_sign": {"agree": 8, "disagree": 0}, "on_each_pair's_order": {"agree": 28, "disagree": 0}, "mean_difference": 1.11, "mean_absolute_difference_as_percent_of_the_mean_size": 28.6, "mean_absolute_difference_in_changes_between_members_as_percent_of_their_mean_size": 12.6}}}, {"quantity": "formation energy from the elements at 0 K, with the Fermi level in mid-gap, in eV", "methods_and_checks": ["The guest comes from its element at 0 K, and any atom that it replaces returns to its own, so no compound limits their chemical potentials. The Fermi level is in the middle of HSE06's gap, and each method has its own lowest charge there. The elements have r²SCAN's structures and magnetic orders in each method, but for weak moments and moves worth under 0.05 eV, and any change that r²SCAN found in a larger supercell is added in each. Unless it's noted otherwise, the r²SCAN and rev-vdW-DF2 values are VASP's, shifted by our DFT code's difference from it on single points in r²SCAN. The HSE06 value comes from the same code and supercells as its levels, with no dispersion forces. The rev-vdW-DF2 value comes from single points in VASP on r²SCAN's structures and spins, at each charge within 0.5 eV of the lowest in r²SCAN. HSE06's and rev-vdW-DF2's formation energies haven't been checked against measurements."], "members": [{"member": "H", "r²SCAN": 6.41, "HSE06": 6.37, "rev-vdW-DF2": 6.25}, {"member": "B", "note": "HSE06 isn't given the part of the larger supercell's change that it has already gained.", "r²SCAN": 8.89, "HSE06": 8.9, "rev-vdW-DF2": 8.73}, {"member": "C", "note": "The charge in mid-gap is 0 in r²SCAN, 0 in HSE06, −1 in rev-vdW-DF2. It was also given starting structures that our other runs suggested, which other members may have lacked.", "r²SCAN": 8.16, "HSE06": 8.2, "rev-vdW-DF2": 8.2}, {"member": "F", "r²SCAN": 1.83, "HSE06": 1.86, "rev-vdW-DF2": 1.92}, {"member": "P", "r²SCAN": 6.71, "HSE06": 6.61, "rev-vdW-DF2": 6.3}, {"member": "S", "r²SCAN": 4.15, "HSE06": 4.11, "rev-vdW-DF2": 3.96}, {"member": "Cl", "r²SCAN": 4.89, "HSE06": 5.0, "rev-vdW-DF2": 4.71}, {"member": "As", "r²SCAN": 7.28, "HSE06": 7.19, "rev-vdW-DF2": 6.87}, {"member": "Se", "r²SCAN": 5.02, "HSE06": 4.95, "rev-vdW-DF2": 4.87}], "agreement": {"margin": 0.1, "all methods": {"on_each_member's_sign": {"agree": 9, "disagree": 0}, "on_each_pair's_order": {"agree": 34, "disagree": 0, "too_close_to_tell": 2}}, "HSE06 against r²SCAN": {"on_each_member's_sign": {"agree": 9, "disagree": 0}, "on_each_pair's_order": {"agree": 35, "disagree": 0, "too_close_to_tell": 1}, "mean_difference": -0.0167, "mean_absolute_difference_as_percent_of_the_mean_size": 1.0, "mean_absolute_difference_in_changes_between_members_as_percent_of_their_mean_size": 3.2}, "rev-vdW-DF2 against r²SCAN": {"on_each_member's_sign": {"agree": 9, "disagree": 0}, "on_each_pair's_order": {"agree": 35, "disagree": 0, "too_close_to_tell": 1}, "mean_difference": -0.17, "mean_absolute_difference_as_percent_of_the_mean_size": 3.4, "mean_absolute_difference_in_changes_between_members_as_percent_of_their_mean_size": 7.4}}}, {"quantity": "its charge with the Fermi level in mid-gap", "methods_and_checks": ["Each member is one guest atom in a supercell at one k-point, corrected for the cell's size, and usually by a larger cell in r²SCAN, which in narrow gaps has four. With VASP its structures were searched for in PBEsol and relaxed in r²SCAN, with rVV10 where that is named. The hybrids HSE06 and DD-RSH-CAM, in our DFT code, start mainly from those and from each other's, and r²SCAN's levels are set against HSE06's band edges, so the three aren't independent. Spin–orbit coupling is left out. Where an element has several sites, members may be on different ones. A value that isn't settled is left out, and the members' own records have further doubts. On 104 measured levels r²SCAN was 14% of the gap off on average, which passed our mark. It missed on 3d metals on a site and in Ge. On 105 measured levels HSE06 was 13% of the gap off on average, which passed our mark. It missed on 3d metals on a site, on interstitials and in Ge. On 98 measured levels DD-RSH-CAM was 16% of the gap off on average, which passed our mark. It missed on 3d metals on a site, on interstitials, in Ge, on single acceptors, on interstitial hydrogen and on 3d metals. The tests of the method as it's run here weren't blind: the calculation, and our rules for which values count, were refined after results on those cases had been seen, though nothing was fitted to them. In earlier blind tests against measurement, all three passed our mark on hydrogen and missed it on single donors, and r²SCAN passed it on 3d metals and missed it on single acceptors. In the tallies, a charge of 0 or two equal charges count as too close to tell."], "members": [{"member": "H", "r²SCAN": 1.0, "HSE06": 1.0, "DD-RSH-CAM": 1.0}, {"member": "B", "note": "HSE06 isn't given the part of the larger supercell's change that it has already gained.", "r²SCAN": 0.0, "HSE06": 0.0, "DD-RSH-CAM": 0.0}, {"member": "C", "note": "It was also given starting structures that our other runs suggested, which other members may have lacked.", "r²SCAN": 0.0, "HSE06": 0.0, "DD-RSH-CAM": 0.0}, {"member": "F", "r²SCAN": 1.0, "HSE06": 1.0, "DD-RSH-CAM": 1.0}, {"member": "P", "r²SCAN": -1.0, "HSE06": -1.0, "DD-RSH-CAM": -1.0}, {"member": "S", "r²SCAN": 0.0, "HSE06": 0.0, "DD-RSH-CAM": 0.0}, {"member": "Cl", "r²SCAN": 1.0, "HSE06": 1.0, "DD-RSH-CAM": 1.0}, {"member": "As", "r²SCAN": -1.0, "HSE06": -1.0, "DD-RSH-CAM": 0.0}, {"member": "Se", "r²SCAN": 0.0, "HSE06": 0.0, "DD-RSH-CAM": 0.0}], "agreement": {"all methods": {"on_each_member's_sign": {"agree": 4, "disagree": 0, "too_close_to_tell": 5}, "on_each_pair's_order": {"agree": 22, "disagree": 0, "too_close_to_tell": 14}}, "HSE06 against r²SCAN": {"on_each_member's_sign": {"agree": 5, "disagree": 0, "too_close_to_tell": 4}, "on_each_pair's_order": {"agree": 26, "disagree": 0, "too_close_to_tell": 10}, "mean_difference": 0.0, "mean_absolute_difference_as_percent_of_the_mean_size": 0.0, "mean_absolute_difference_in_changes_between_members_as_percent_of_their_mean_size": 0.0}, "DD-RSH-CAM against r²SCAN": {"on_each_member's_sign": {"agree": 4, "disagree": 0, "too_close_to_tell": 5}, "on_each_pair's_order": {"agree": 22, "disagree": 0, "too_close_to_tell": 14}, "mean_difference": 0.111, "mean_absolute_difference_as_percent_of_the_mean_size": 20.0, "mean_absolute_difference_in_changes_between_members_as_percent_of_their_mean_size": 25.0}}}, {"quantity": "the distance from the guest to its nearest atom at that charge, in Å", "methods_and_checks": ["It is VASP's, in the first supercell, after a search in PBEsol, and wasn't checked against measurement. Each functional relaxes from the last one's structure, and stops once it's predicted to gain under 8 meV more (16 in r²SCAN, after its first step), so distances may be a few hundredths of an Å off its own minimum, or still the last one's."], "members": [{"member": "H", "r²SCAN": 1.69}, {"member": "B", "note": "HSE06 isn't given the part of the larger supercell's change that it has already gained.", "r²SCAN": 1.9}, {"member": "C", "note": "It was also given starting structures that our other runs suggested, which other members may have lacked.", "r²SCAN": 1.78}, {"member": "F", "r²SCAN": 1.79}, {"member": "P", "r²SCAN": 2.1}, {"member": "S", "r²SCAN": 2.09}, {"member": "Cl", "r²SCAN": 2.16}, {"member": "As", "r²SCAN": 2.2}, {"member": "Se", "r²SCAN": 2.22}]}]}